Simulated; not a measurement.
{"formula": "OsAl2", "space_group": "I4/mmm", "property": "orbital make-up of the electronic states", "method": {"name": "r²SCAN, with Löwdin's projections of the states", "program": "our DFT code", "known_error": "In our tests on 61 crystals, our DFT code and VASP agreed within 0.05 eV on a centre and 1 point on a share nine times in ten, but another choice of orbitals often changes a share by 10 to 60% of itself, and typically moves a centre by 0.1 eV, or by 0.3 for an early metal's d and 0.7 for a metal's p."}, "notes": ["Our DFT code projects the states on free atoms' orbitals, made orthogonal by Löwdin's method, and our own script averages over energy, so counts and shares are approximate.", "A shell's centre is the mean energy of the middle 80% of its filled states, over all its element's atoms, and its marks are the means around their 10% and 90% points. Its count includes its share of the bonds, so a formally empty shell has one too.", "Energies are from the valence-band top, and states are counted down to −12 eV, or −17 for Al 3p. A shell may have gaps between its marks, so its centre is a mean and needn't be a level. Weight in a distant band can pull a mark far out, and the centre too.", "The shares of the highest filled and the lowest empty state are means over any states that are degenerate with them. Those within 0.3 eV can differ, since a flatter band nearby can outweigh that state.", "The rest of the states lies in shells that aren't named, such as most elements' outer s, or in no orbital, as between the atoms. Most metals' empty p shells aren't projected on, so their neighbours' counts and shares take in part of that weight.", "These states are calculated without spin–orbit coupling, which would split Os 5d.", "The remaining notes are on the crystal's structure and ground state.", "In an intermetallic compound, boride, carbide or silicide of a transition metal, the gap in r²SCAN can be too wide as well as too narrow."], "structure": {"cell": {"a": 3.157, "c": 8.31}, "sites": [["Os", "2a", 0, 0, 0], ["Al", "4e", 0, 0, 0.3387]], "relaxed_in": "r²SCAN", "starting_structure": "a calculated one from the Materials Project"}, "values": {"filled_shells": {"Os 5d": {"electrons_per_atom": 7.3, "centre_eV": -3.13, "lower_mark_eV": -5.9, "upper_mark_eV": -1.4}, "Al 3p": {"electrons_per_atom": 2.2, "centre_eV": -4.57, "lower_mark_eV": -8.9, "upper_mark_eV": -1.2}}, "shares_within_0.3_eV_of_the_valence_band_top_percent": {"Al 3p": 84, "Os 5d": 7, "the rest": 9}, "shares_within_0.3_eV_of_the_conduction_band_bottom_percent": {"Os 5d": 66, "Al 3p": 27, "the rest": 7}, "shares_of_the_highest_filled_state_percent": {"Al 3p": 92, "Os 5d": 3, "the rest": 6}, "shares_of_the_lowest_empty_state_percent": {"Os 5d": 64, "Al 3p": 32, "the rest": 5}}, "ground_state": {"method": "r²SCAN", "program": "our DFT code", "energy_above_hull_meV_per_atom": 0, "magnetic_order": "none"}, "notes_on_the_results": {"notes": ["The remaining notes are on the crystal's structure and ground state.", "An estimate puts this formula's other structure higher. It rests on a stored DFT result in VASP's r²SCAN+rVV10, shifted by a fit to the scale of our DFT code's r²SCAN. Only the shift depends on a structure that a learned potential relaxed."]}, "run_times": {"this_property": ["Our DFT code, r²SCAN single point with density of states (3 atoms, 10×10×10 k-mesh, 19×19×19 k-mesh for the density of states): 8 s on 4 vCPUs (Intel Xeon)."]}}